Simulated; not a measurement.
{"formula": "LaAlO3", "space_group": "R-3c", "property": "barrier to an ion's migration", "of": {"ion": "La", "charge": 3, "mechanism": "vacancy", "path": "the easiest"}, "method": {"name": "r²SCAN in a supercell, on paths from nudged elastic bands in the learned potential PET-MAD", "program": "The DFT code, with UPET 0.3.1 and ASE 3.30 for the paths"}, "notes": ["The barrier is the least energy, above the lowest form of one isolated vacancy, at which the hops that were found join into an endless path. The energy to make the vacancy, its binding to other defects, and zero-point motion are left out.", "The supercell has 80 atoms and repeats every 10.7 Å, with the crystal's lattice held. The vacancy is made by removing La³⁺, against a uniform background charge, so no polaron goes with it. A real vacancy may take a lower charge than that.", "The potential's own values and the size corrections come from structures that the learned potential PET-MAD relaxed and DFT didn't. The potential was trained on r²SCAN, and has no notion of charge.", "Each energy has its own size correction, for the strain between the defect and its periodic copies, which the potential finds in a cell of 320 atoms. By a sum over point charges, the charge's interaction with its copies makes the barrier too high by about 2.0 eV divided by the static permittivity, which wasn't calculated.", "Fixed settings of the search for hops, unless a run says otherwise: BFGS relaxes the defect's forms to 0.015 eV/Å or for 150 steps, whichever comes first. A band starts with 5 to 9 images between its ends, and has springs of 1 eV/Å² and the improved tangent. FIRE moves it to 0.3 eV/Å or for 25 steps, and then, with its top image climbing and looser limits for the others, to 0.04 eV/Å or for 80 steps. A band that passes a resting place is split there. A top image that hasn't settled is then moved on its own, by BFGS. A hop is given up if its ends relax to other places, if over 0.12 eV/Å is left on its top image, or if an atom jumps over 2.2 Å between images. In a larger cell BFGS relaxes each form and saddle to 0.01 eV/Å or for 110 steps, with a saddle kept from moving along its band. Any band still running 120 minutes into the search is stopped, and so is any relaxation at 180 minutes.", "Fixed settings of DFT's correction of a hop: it takes up to 10 quasi-Newton steps, which start from the potential's force constants and move no atom over 0.2 Å. They end once the next is predicted to change the energy by under 0.02 eV, or 0.06 after the last that is allowed, and that change is added. A saddle whose first forces reach 0.15 eV/Å (rms) is also tested by a step off it.", "The remaining notes are on the crystal's structure and ground state.", "The gap in r²SCAN is typically 20 to 30% too narrow, by our tests."], "caution": "Some of these results are doubtful; see the notes after them.", "values": {"barrier_eV": 4.89, "path_crosses_the_crystal": "in all three directions", "hops_calculated_in_DFT": [{"between": "two La sites", "length_Å": 3.79, "direction": "along ⟨2 −2 1⟩", "saddle_above_the_lowest_form_eV": 4.89}], "neighbours_of_the_moving_ion": {"at_the_limiting_saddle": "4 O at 2.21 Å and 4 Al at 2.89 Å", "nearest_other_atom_there": "O at 3.18 Å", "nearest_O_there_had_they_not_moved": "1.79 to 2.01 Å", "nearest_O_when_it_is_on_its_lattice_site": "12 at 2.53 to 2.84 Å"}, "size_correction_in_the_barrier_eV": -0.17, "by_the_learned_potential_alone": {"barrier_eV": 4.62, "energies_along_the_limiting_hop_without_size_correction_eV": [0.0, 0.28, 1.67, 3.66, 4.79, 3.35, 1.08, 0.0, 0.0], "limiting_hop_bows_by_Å": 0.0}}, "structure": {"cell": {"a": 5.368, "c": 13.11}, "sites": [["La", "6a", 0, 0, 0.25], ["Al", "6b", 0, 0, 0], ["O", "18e", 0.4704, 0, 0.25]], "relaxed_in": "r²SCAN", "starting_structure": "a measured one from the Crystallography Open Database"}, "ground_state": {"method": "r²SCAN", "program": "dft", "energy_above_hull_meV_per_atom": 0, "magnetic_order": "none"}, "notes_on_the_results": {"notes": ["On the potential's vacancy and saddle, r²SCAN found forces of 0.10 eV/Å (rms). Relaxing them in r²SCAN moved atoms by up to 0.07 Å. That took 1 step for the vacancy and 1 step for the saddle.", "The potential's own barrier is rough, as any over 3 eV is, since a potential learns few cells that are so squeezed.", "In the supercell the potential has 4.79 eV for the saddle that limits its own easiest path, and on the same structures, with no atom moved, a second potential, PET-OMat, has 4.64 eV.", "The search follows a limited number of forms and hops, and can miss a lower path. Of 3 candidate hops, 1 was followed to a saddle."]}, "run_times": {"this_property": ["The learned potential PET-MAD, relaxations and nudged elastic bands for a vacancy's hops (79 atoms, at least 1 path, minima and saddles relaxed again with 319 atoms): 2.2 min on 16 vCPUs (Intel Xeon).", "The learned potential PET-MAD, finite-difference Hessian to precondition DFT's steps, 2 runs (79 atoms): 69 s each on 4 vCPUs (Intel Xeon).", "r²SCAN single point, 4 runs (79 atoms, 1 k-point, charged cell): 39 to 44 s each on 4 vCPUs (Intel Xeon), summing to 2.8 min.", "Together these used 56 vCPU-minutes."]}}